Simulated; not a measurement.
{"material": "CaGa4", "space_group": "I4/mmm (139)", "method": "Plane-wave PAW DFT in our DFT code, on a perfect, fully ordered crystal, which may really be disordered, or stable only at another pressure or temperature. The main method, r²SCAN, relaxed it at 0 K within its space group, and searched its primitive cell for a lower electronic or magnetic state. Its Fermi surface is in r²SCAN, PBEsol, LAK (the meta-GGA of Lebeda, Aschebrock and Kümmel), HSE06 and r²SCAN with spin–orbit coupling, all from that structure and any moments, with no further search. Spin–orbit coupling is left out unless it's named. The interpolated bands were cut into sheets at a row of energies, for a thermal mean at 295 K, and Chambers's formula was summed over the electrons' semiclassical orbits on them, without magnetic breakdown. Except in any section on phonons, the scattering isn't calculated. Every state is assumed to have either the same mean free path λ or the same relaxation time, whose size then cancels from the weak-field Hall coefficient. In r²SCAN, PBEsol, LAK, HSE06 and r²SCAN with spin–orbit coupling the sheets are the program's coarser ones, since the run with the usual ones failed. The Hall tensors for assumed scattering in r²SCAN, PBEsol, LAK, HSE06 and r²SCAN with spin–orbit coupling, at 295 K, and any bands' parts of them, come instead from further runs, in which our own code summed the weak-field limit of Chambers's formula over the sheets' triangles, with no orbits. Those sheets were cut at the usual accuracy, though in PBEsol, LAK, HSE06 and r²SCAN with spin–orbit coupling without the program's optional refinement.", "definitions": "The Hall tensor R is that of E = (R B) × J, and is negative for electrons. Its mean is a third of its trace. The Hall density is 1/|eR|, from that mean, and counts the carriers only for a single round pocket. ρλ is the resistivity times an equal path, and its mean is that of the mean conductivity. The Hall mobility is the size of the mean R over the mean resistivity, so in an anisotropic metal it mixes directions. It's left out where the anisotropy is extreme, or puts it above the mobility for every choice of axes. The ballistic conductance is per area of the named plane. x lies along a, y in the plane of a and b, and z at right angles to both.", "tests": "Our tests, as shares of a Hall tensor's largest component (or of 0.5e-10 m³/C, if that is more), for assumed scattering: in the main method, finer meshes and sheets moved about 4,000 metals' tensors at 0 K by a median 0.3%, about one in 100 by over 10%, and the worst by 56%. Our own sum over the triangles stands in for the orbits where the usual sheets failed, where ρλ differs over tenfold between directions, or where the tensors at 0 and 295 K lie very far apart. In PBEsol, VASP with BoltzTraP2 repeated 131 cells of up to 8 atoms within a median 2.5% for equal paths and 5% for equal times, though a tenth were over about 20% off, and the worst 73%. The finer settings moved the mean transverse magnetoresistance at 100 T nm by a median 0.3% of itself and up to 20%, where it's over 0.001%. HSE06's k-mesh is twice as coarse as the others', and neither it nor the phonons' meshes were tested.", "lab_check": "Our Hall coefficients missed their lab check, which was fixed beforehand for equal paths. In 15 nonmagnetic compounds at room temperature, two of them silicides and none an aluminide, the main method's differed from the measured ones by a median 59%, with one sign wrong, and 5 of 14 elements' signs were wrong too. For equal times the compounds' differed by 57%, with no sign wrong. With the phonons' own scattering they differed by 39%, with no sign wrong, in the 14 that gave a value. Most of the measurements are of films or were read off figures, and three doubtful ones were left out. Other studies of three of our worst misses, which we looked for only afterwards, differ from those used by up to tenfold and lie nearer to ours, so these figures may overstate our errors up to twofold.", "series": ["The Ca–Ga system: Hall coefficients", "Crystals in I4/mmm with 2+2 Ga and 1 X in the primitive cell: Hall coefficients"], "doubts": ["Some of these results are doubtful; see the notes after them."], "with_the_phonons'_scattering": "Its phonons weren't calculated, so its stability is unchecked too.", "Hall_coefficient_at_295_K_for_assumed_scattering_1e-10_m3_C": {"r²SCAN": {"equal_mean_free_paths": {"field along a": 4.12, "field along c": 7.71, "mean": 5.32}, "equal_relaxation_times": {"field along a": 1.78, "field along c": 4.77, "mean": 2.77}}, "PBEsol": {"equal_mean_free_paths": {"field along a": -0.68, "field along c": 6.52, "mean": 1.72}, "equal_relaxation_times": {"field along a": -0.219, "field along c": 4.69, "mean": 1.42}}, "LAK": {"equal_mean_free_paths": {"field along a": 4.43, "field along c": 6.6, "mean": 5.16}, "equal_relaxation_times": {"field along a": 2.48, "field along c": 4.27, "mean": 3.08}}, "HSE06": {"equal_mean_free_paths": {"field along a": 4.01, "field along c": 7.11, "mean": 5.05}, "equal_relaxation_times": {"field along a": 2.25, "field along c": 4.41, "mean": 2.97}}, "r²SCAN with spin–orbit coupling": {"equal_mean_free_paths": {"field along a": 4.23, "field along c": 7.72, "mean": 5.39}, "equal_relaxation_times": {"field along a": 1.97, "field along c": 4.7, "mean": 2.88}}}, "its_mean_for_equal_paths": {"sign": "All 5 methods with a value have it positive, though they share that assumption.", "range_across_methods_1e-10_m3_C": 3.67, "as_percent_of_their_mean_size": 81.0}, "from_that_mean": {"r²SCAN": {"sign": "as of holes", "Hall_density_1e22_per_cm3": 1.17, "Hall_density_per_atom": 0.233, "Hall_mobility_for_each_nm_of_path_cm2_V_s": 2.48}, "PBEsol": {"sign": "as of holes", "Hall_density_1e22_per_cm3": 3.63, "Hall_density_per_atom": 0.721, "Hall_mobility_for_each_nm_of_path_cm2_V_s": 0.83}, "LAK": {"sign": "as of holes", "Hall_density_1e22_per_cm3": 1.21, "Hall_density_per_atom": 0.24, "Hall_mobility_for_each_nm_of_path_cm2_V_s": 2.43}, "HSE06": {"sign": "as of holes", "Hall_density_1e22_per_cm3": 1.24, "Hall_density_per_atom": 0.246, "Hall_mobility_for_each_nm_of_path_cm2_V_s": 2.37}, "r²SCAN with spin–orbit coupling": {"sign": "as of holes", "Hall_density_1e22_per_cm3": 1.16, "Hall_density_per_atom": 0.23, "Hall_mobility_for_each_nm_of_path_cm2_V_s": 2.5}}, "by_band_in_r²SCAN_for_equal_paths": {"about": "The bands near the Fermi level, upwards in energy, but for those with next to no part. Two that a screw axis sticks together on a face of the zone count as one.", "bands": [{"percent_of_the_conductivity": 0.1, "part_of_the_mean_Hall_coefficient_1e-10_m3_C": 0.085}, {"percent_of_the_conductivity": 52.5, "part_of_the_mean_Hall_coefficient_1e-10_m3_C": 13.1}, {"percent_of_the_conductivity": 47.4, "part_of_the_mean_Hall_coefficient_1e-10_m3_C": -7.82}]}, "magnetoresistance": {"about": "The rise of the resistivity in a field, in % and to no finer than 0.001, for equal paths. It depends only on the field times the path. A mean is over fields and currents along x, y and z. These values have no lab check.", "transverse_mean": {"r²SCAN": {"100 T nm": 4.2, "1000 T nm": 72.0}, "PBEsol": {"100 T nm": 4.7, "1000 T nm": 81.0}, "LAK": {"100 T nm": 3.9, "1000 T nm": 69.0}, "HSE06": {"100 T nm": 4.2, "1000 T nm": 71.0}, "r²SCAN with spin–orbit coupling": {"100 T nm": 4.2, "1000 T nm": 72.0}}, "longitudinal_mean": {"r²SCAN": {"100 T nm": 2.5, "1000 T nm": 31.0}, "PBEsol": {"100 T nm": 2.4, "1000 T nm": 29.0}, "LAK": {"100 T nm": 2.4, "1000 T nm": 30.0}, "HSE06": {"100 T nm": 2.5, "1000 T nm": 30.0}, "r²SCAN with spin–orbit coupling": {"100 T nm": 2.4, "1000 T nm": 31.0}}, "in_r²SCAN_at_100_T_nm": {"field along x": {"current along x": 2.7, "current along y": 4.0, "current along z": 4.3}, "field along y": {"current along x": 4.0, "current along y": 2.7, "current along z": 4.3}, "field along z": {"current along x": 4.4, "current along y": 4.4, "current along z": 2.1}}}, "Fermi_surface": {"r²SCAN": {"rho_lambda_1e-16_ohm_m2": {"along a": 16.6, "along c": 52.0, "mean": 21.4}, "mean_speed_1e5_m_s": 11.1, "ballistic_conductance_1e15_S_m2": {"(001)": 0.193, "(100)": 0.424, "(110)": 0.404, "(101)": 0.398, "(111)": 0.392}}, "PBEsol": {"rho_lambda_1e-16_ohm_m2": {"along a": 16.3, "along c": 44.6, "mean": 20.7}, "mean_speed_1e5_m_s": 10.3, "ballistic_conductance_1e15_S_m2": {"(001)": 0.214, "(100)": 0.43, "(110)": 0.416, "(101)": 0.406, "(111)": 0.404}}, "LAK": {"rho_lambda_1e-16_ohm_m2": {"along a": 16.4, "along c": 51.8, "mean": 21.2}, "mean_speed_1e5_m_s": 11.3, "ballistic_conductance_1e15_S_m2": {"(001)": 0.195, "(100)": 0.429, "(110)": 0.406, "(101)": 0.402, "(111)": 0.394}}, "HSE06": {"rho_lambda_1e-16_ohm_m2": {"along a": 16.4, "along c": 53.3, "mean": 21.3}, "mean_speed_1e5_m_s": 12.2, "ballistic_conductance_1e15_S_m2": {"(001)": 0.191, "(100)": 0.425, "(110)": 0.41, "(101)": 0.399, "(111)": 0.397}}, "r²SCAN with spin–orbit coupling": {"rho_lambda_1e-16_ohm_m2": {"along a": 16.7, "along c": 52.1, "mean": 21.5}, "mean_speed_1e5_m_s": 11.1, "ballistic_conductance_1e15_S_m2": {"(001)": 0.192, "(100)": 0.421, "(110)": 0.402, "(101)": 0.395, "(111)": 0.389}}}, "at_0_K": {"Hall_coefficient_1e-10_m3_C": {"r²SCAN": {"equal_mean_free_paths": {"field along a": 5.19, "field along c": 8.54, "mean": 6.31}, "equal_relaxation_times": {"field along a": 2.0, "field along c": 5.12, "mean": 3.04}}}, "largest_change_of_a_component_with_finer_meshes_and_sheets_in_r²SCAN": {"equal_mean_free_paths": {"1e-10_m3_C": 0.058, "percent_of_the_largest_component": 0.7}, "equal_relaxation_times": {"1e-10_m3_C": 0.008, "percent_of_the_largest_component": 0.2}}}, "second_code": {"method": "VASP 6.6.1's PBEsol bands on the same structure, interpolated by BoltzTraP2 and summed at 295 K by our own code. That interpolation converges slowly where bands cross, so its values on a coarser mesh are given too.", "Hall_coefficient_1e-10_m3_C_from_4356_distinct_k_points": {"equal_mean_free_paths": {"field along a": -1.43, "field along c": 8.71, "mean": 1.95}, "equal_relaxation_times": {"field along a": -0.415, "field along c": 6.77, "mean": 1.98}}, "Hall_coefficient_1e-10_m3_C_from_1904_distinct_k_points": {"equal_mean_free_paths": {"field along a": -2.12, "field along c": 9.47, "mean": 1.74}, "equal_relaxation_times": {"field along a": -1.39, "field along c": 7.51, "mean": 1.58}}, "largest_difference_from_dft's_PBEsol_as_percent_of_its_largest_component": {"equal_mean_free_paths": 34.0, "equal_relaxation_times": 44.0}}, "copper_calculated_likewise": {"Hall_coefficient_at_295_K_1e-10_m3_C": {"with_the_phonons'_scattering": {"r²SCAN": -0.399, "PBEsol": -0.389, "RPBE": -0.477}, "equal_mean_free_paths": {"r²SCAN": -0.357, "PBEsol": -0.358, "LAK": -0.35, "HSE06": -0.375}, "equal_relaxation_times": {"r²SCAN": -0.452, "PBEsol": -0.453, "LAK": -0.444, "HSE06": -0.472}}, "transverse_magnetoresistance_at_100_T_nm_percent": {"r²SCAN": 0.027, "PBEsol": 0.027, "LAK": 0.027, "HSE06": 0.028}}, "structure_in_r²SCAN": {"conventional_cell": {"lengths_A": [4.3247, 4.3247, 10.6196], "angles_deg": [90.0, 90.0, 90.0]}, "primitive_vectors_A": [[-2.1623, 2.1623, 5.3098], [2.1623, -2.1623, 5.3098], [2.1623, 2.1623, -5.3098]], "fractional_sites": [["Ca", 0.0, 0.0, 0.0], ["Ga", 0.75, 0.25, 0.5], ["Ga", 0.25, 0.75, 0.5], ["Ga", 0.3849, 0.3849, 0.0], ["Ga", 0.6151, 0.6151, 0.0]]}, "notes_on_the_results": {"doubts": ["In r²SCAN its ρλ differs 3.1-fold between directions, so a polycrystal's Hall coefficient can lie far from this mean."]}, "run_times": ["r²SCAN relaxation of the crystal, with a search for lower electronic states, in our DFT code (5 atoms): 207 s on 32 vCPUs (AMD EPYC).", "r²SCAN Fermi sheets at 295 K, with their orbits in a magnetic field, in our DFT code, in which at least one calculation stopped for want of memory: 32 s on 16 vCPUs (Intel Xeon).", "r²SCAN Fermi sheets at 295 K, with their orbits in a magnetic field, in our DFT code (5 atoms): 174 s on 16 vCPUs (Intel Xeon).", "r²SCAN Fermi sheets at 0 K, with their orbits in a magnetic field, in our DFT code, 2 runs (5 atoms): 59 to 117 s each on 16 vCPUs (Intel Xeon).", "PBEsol Fermi sheets at 295 K, with their orbits in a magnetic field, in our DFT code, in which at least one calculation stopped for want of memory: 38 s on 16 vCPUs (Intel Xeon).", "PBEsol Fermi sheets at 295 K, with their orbits in a magnetic field, in our DFT code (5 atoms): 182 s on 16 vCPUs (Intel Xeon).", "LAK Fermi sheets at 295 K, with their orbits in a magnetic field, in our DFT code, in which at least one calculation stopped for want of memory: 85 s on 16 vCPUs (Intel Xeon).", "LAK Fermi sheets at 295 K, with their orbits in a magnetic field, in our DFT code (5 atoms): 85 s on 16 vCPUs (AMD EPYC).", "HSE06 Fermi sheets at 295 K, with their orbits in a magnetic field, in our DFT code, in which at least one calculation stopped for want of memory: 40 s on 16 vCPUs (AMD EPYC).", "HSE06 Fermi sheets at 295 K, with their orbits in a magnetic field, in our DFT code (5 atoms): 138 s on 16 vCPUs (Intel Xeon).", "r²SCAN with spin–orbit coupling Fermi sheets at 295 K, with their orbits in a magnetic field, in our DFT code, in which at least one calculation stopped for want of memory: 159 s on 16 vCPUs (Intel Xeon).", "r²SCAN with spin–orbit coupling Fermi sheets at 295 K, with their orbits in a magnetic field, in our DFT code (5 atoms): 166 s on 16 vCPUs (Intel Xeon).", "r²SCAN Fermi sheets at 295 K, for the sum over their triangles, in our DFT code (5 atoms): 556 s on 16 vCPUs (AMD EPYC 9755).", "PBEsol Fermi sheets at 295 K, for the sum over their triangles, in our DFT code (5 atoms): 75 s on 16 vCPUs (AMD EPYC).", "LAK Fermi sheets at 295 K, for the sum over their triangles, in our DFT code (5 atoms): 201 s on 16 vCPUs (Intel Xeon).", "HSE06 Fermi sheets at 295 K, for the sum over their triangles, in our DFT code (5 atoms): 139 s on 16 vCPUs (Intel Xeon).", "r²SCAN with spin–orbit coupling Fermi sheets at 295 K, for the sum over their triangles, in our DFT code, in which at least one calculation stopped for want of memory: 145 s on 16 vCPUs (Intel Xeon).", "r²SCAN with spin–orbit coupling Fermi sheets at 295 K, for the sum over their triangles, in our DFT code (5 atoms): 119 s on 32 vCPUs (Intel Xeon)."]}